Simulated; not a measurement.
{"formula": "CsRbSb2Se4", "space_group": "C2", "property": "Mössbauer parameters", "of": {"nucleus": "121Sb"}, "method": {"name": "r²SCAN+rVV10", "program": "dft", "known_error": "In our tests its isomer shifts missed 16 measured ones by 0.5 mm/s on average, and its quadrupole couplings missed 83 measured ones of various elements, three of them Sb's, by 10% in the median."}, "notes": ["The parameters are for atoms at rest. Velocities are for the γ ray of 37.13 keV. The coupling is eQVzz, for the ground level's tabulated quadrupole moment Q of −543 mb (Stone, IAEA, INDC(NDS)-0833, 2021). A site's number counts its element's sites in the structure's order.", "The isomer shift is against InSb, from the density at the nucleus by a straight line that is fitted to the measured shifts of 16 sites. In our tests that line put InSb itself at +0.47 mm/s, and not at zero. How well it ranks similar crystals hasn't been tested.", "Spin–orbit coupling is left out, which can move the gradients at and beside Sb. In our tests it moved some heavy elements' by next to nothing, and Bi's in Bi₂Se₃ by over half.", "The remaining notes are on the crystal's structure and ground state.", "The gap in r²SCAN+rVV10 is typically 20 to 30% too narrow, by our tests."], "values": {"sites": {"Sb1": {"isomer_shift_mm_per_s": -4.05, "quadrupole_coupling_mm_per_s": 9.46, "Vzz_1e21_V_per_m2": -21.6, "asymmetry": 0.7, "Vzz_axis": "along b"}, "Sb2": {"isomer_shift_mm_per_s": -4.06, "quadrupole_coupling_mm_per_s": 9.46, "Vzz_1e21_V_per_m2": -21.6, "asymmetry": 0.7, "Vzz_axis": "along b"}}, "mean_isomer_shift_mm_per_s": -4.05}, "structure": {"cell": {"a": 9.409, "b": 10.281, "c": 7.181, "beta": 119.63}, "sites": [["Cs", "2a", 0, 0, 0], ["Rb", "2b", 0, 0.3079, 0.5], ["Sb", "2a", 0, 0.5711, 0], ["Sb", "2b", 0, 0.7372, 0.5], ["Se", "4c", 0.2002, 0.5855, 0.4597], ["Se", "4c", 0.2017, 0.7224, 0.9622]], "relaxed_in": "r²SCAN+rVV10", "starting_structure": "a calculated one from the Open Quantum Materials Database"}, "ground_state": {"method": "r²SCAN+rVV10", "program": "dft", "energy_above_hull_meV_per_atom": 35, "magnetic_order": "none"}, "notes_on_the_results": {"notes": ["By Löwdin's projections, Sb1's valence shell holds 1.80 s and 2.60 p electrons, of which the p orbital along the axis of Vzz holds 1.02 electrons, and the two across it 0.79 each on average; Sb2's valence shell holds 1.80 s and 2.59 p electrons, of which the p orbital along the axis of Vzz holds 1.01 electrons, and the two across it 0.79 each on average. These counts move charge from anions to cations, so they compare only between sites with like neighbours, and to about 0.03 electron. In our tests such counts followed large changes of a gradient, but not always those of about 10%. In a few test crystals an s electron was worth about −19 mm/s of shift, and a p electron +1."]}, "run_times": {"this_property": ["r²SCAN+rVV10 single point with electric field gradients (8 atoms, 144 k-points): 51 s on 4 vCPUs (Intel Xeon).", "r²SCAN+rVV10 single point (8 atoms, 144 k-points): 85 s on 4 vCPUs (Intel Xeon).", "Together these used 9.1 vCPU-minutes."]}}